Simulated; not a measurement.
{"formula": "CaYIn2Te4", "space_group": "P2/m", "property": "optical response and colour of a metal", "method": {"name": "r²SCAN+rVV10", "program": "dft", "known_error": "In our tests on 21 metals, its reflectance near 633 nm missed the measured one by 4 percentage points in the median, but by 19 to 28 in copper, TiN and AuAl₂, and in an earlier test by 38 in VN."}, "notes": ["The spectrum is that of independent particles, without local fields or spin–orbit coupling. The free electrons' damping isn't calculated, but taken as 0.1 eV. The transitions between bands are smeared by 0.1 eV, and their lifetimes, which would smooth peaks and dips, are left out.", "A reflectance is a flat surface's at normal incidence, and the colour is that of its mirror reflection in daylight. They and ε are means over polarisations. The film is free-standing and has that mean ε, and the sunlight is AM1.5G. The sphere is far smaller than the wavelength, and a value for a range is a mean over photon energy.", "The lowest plasmon is taken as the first energy at which ε₁ rises through zero with an ε₂ under 2, or under 5 if that zero is sharp. The strongest peak of energy loss can lie far higher. Over 8 eV ε₁ often grazes zero, so the plasmon can be many eV wide, and another zero could have counted. Its energy hasn't been tested against measurement."], "structure": {"cell": {"a": 7.697, "b": 4.384, "c": 8.021, "beta": 108.28}, "sites": [["Ca", "1a", 0, 0, 0], ["Y", "1e", 0.5, 0.5, 0], ["In", "1f", 0, 0.5, 0.5], ["In", "1g", 0.5, 0, 0.5], ["Te", "2m", 0.2643, 0, 0.7655], ["Te", "2n", 0.2579, 0.5, 0.2411]], "relaxed_in": "r²SCAN+rVV10", "starting_structure": "a calculated one from the Alexandria database"}, "values": {"unscreened_plasma_energy_of_free_electrons_eV": 1.74, "least_unscreened_plasma_energy_over_polarisations_eV": 1.36, "polarisation_of_plasmon_and_onset": "in the direction in which the crystal conducts best", "lowest_plasmon_eV": 14.19, "interband_onset_eV": null, "reflectance_percent": {"450 nm": 34, "550 nm": 36, "633 nm": 33, "650 nm": 32}, "permittivity_at_633_nm": {"ε1": 12, "ε2": 5.2}, "interband_ε2": {"0.5 eV": 5.9, "0.75 eV": 3.8, "1 eV": 1.8, "1.25 eV": 2.7, "1.5 eV": 6.4, "2 eV": 5.4, "3 eV": 9.2, "5 eV": 12}, "colour_CIELAB": {"L*": 66, "a*": -2, "b*": 0, "C*": 2}, "sunlight_absorbed_by_an_opaque_piece_percent": 67, "daylight_through_a_10_nm_film_percent": 44, "width_of_hyperbolic_range_eV": 0.0, "absorption_of_a_small_sphere_in_water_um2_per_um3": {"400 to 700 nm": 6.6, "700 to 1350 nm": 2.8}, "mean_interband_ε2_from_800_to_2500_nm": 3.7}, "ground_state": {"method": "r²SCAN+rVV10", "program": "dft", "energy_above_hull_meV_per_atom": 86, "magnetic_order": "none"}, "notes_on_the_results": {"notes": ["The free electrons' plasma energy is 1.74 eV (2.1 along b, 1.7 along c and 1.4 perpendicular to the bc plane). The plasmon is given for light polarised in the direction in which the crystal conducts best. That polarisation's ε₁ first rises through zero at 0.63 eV, but with an ε₂ of 5.6 that is too damped to count as a plasmon. The lowest zero that is sharp, or has little loss, is the plasmon at 14.19 eV.", "Up to 8 eV, the mean ε₂ of the transitions between bands has local peaks of 7.0 at 1.6 eV and 16 at 4.1 eV. For light polarised in the direction in which the crystal conducts best, the ε₂ of the transitions between bands is already over 1 at 0.3 eV, the lowest energy that is looked at, so no onset is given. A clear window, in which it stays under 1 just above the plasmon, is looked for only where the plasmon lies under 5 eV.", "At 633 nm, depending on the polarisation, the reflectance runs from 31 to 36%, a contrast of 5 points.", "Between 0.5 and 5 eV, a small sphere of it in water absorbs with its most prominent peak at 0.60 eV, where its cross-section for each volume is 5.2 μm² per μm³ and ε is −0.84 + 6.1i for the polarisation that absorbs most. By 5 eV that cross-section has risen further, to 44. The sphere's plasmon needs ε₁ near −3.5 and a small ε₂.", "From 4.21 eV to 4.71 eV, ε₁ is negative for one polarisation and positive for another, and that is the widest of several such stretches. But to count as hyperbolic it has to be larger in size than ε₂ in both, and no such range is 0.05 eV wide. Within that stretch it comes nearest at 4.32 eV, where ε is −2.7 + 18i nearly perpendicular to the ab plane and 1.8 + 13i at 6° from a."]}, "run_times": {"this_property": ["r²SCAN+rVV10 single point with independent-particle optics (8 atoms, 240 k-points, 120-point k-mesh for the optics, 135 bands, k·p interpolation between the k-points): 39 s on 16 vCPUs (AMD EPYC)."]}}